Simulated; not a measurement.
{"what": "the N 1s, Pt 4f, Hf 4f and O 1s XPS lines at a defect", "defect": "interstitial N", "place": "1.2 Å from the electrode's outer plane at interface 1", "stack": "monoclinic HfO₂(010) between Pt(111) electrodes", "series": ["XPS lines: Interstitials at interface 1, in a stack of monoclinic HfO₂(010) between Pt(111) electrodes, by the element", "XPS lines: Interstitial N at the interface, for monoclinic HfO₂ between electrodes, by the electrode"], "model": "The clean cell has 248 atoms and an area of 107 Å², with sides of 11.0 and 10.2 Å. It repeats the electrode and the oxide with no vacuum, so it's a shorted capacitor with two interfaces, whose outer planes of metal are 21.2 Å apart. The electrode is 5 atomic planes of fcc Pt(111). It's strained by +2.0% and −2.7% in the plane, to fit the oxide, which has r²SCAN's lattice. The oxide has its exact formula, with no further oxygen for the electrode. From interface 1 to 2, its planes of 8 cations have 8, 16, 16, 16, 16, 16, 16 and 8 O atoms before, between and after them. The learned potential PET-MAD annealed its faces from 2200 K, with springs that kept the electrode whole and the layers from mixing. r²SCAN took the lowest of 3 such stacks, tried 28 local disturbances on it (none of the last round lowered it by over 0.06 eV), and relaxed its atoms and period. It is one model, and a real interface has many structures.", "method": "XPS binding energies by ΔSCF in VASP 6.6.1, with plane waves to 420 eV and PAW potentials, in the meta-GGA r²SCAN, the meta-GGA LAK and the GGA PBEsol, each self-consistent. A binding energy is the total energy with one core electron taken from one atom, less the ground state's, with the atoms held. The valence electrons relax about the hole. The hole is spherical and has no spin, and the other core electrons are frozen, so there are no multiplets, spin–orbit splittings, satellites or widths. The structures were relaxed beforehand in our DFT code's r²SCAN. The runs have the one k-point (¼, ¼, 0), 0.2 eV of Gaussian smearing and no spin. The electron goes to the Fermi level, so the cell stays neutral. The hole's periodic images are removed by this study's own model of a Gaussian charge between grounded plates, with the oxide's calculated optical permittivity. The metal's electrons screen the hole, partly on its own atom, whose gain is counted in the bands within about 1 eV of the Fermi level. Holes are made only in the metal and within about 5.5 Å of it, since in so small a cell a further one and its images can pull the oxide's conduction band down to the Fermi level. The defect has the lowest form that a search found near its site, from starts that were built by rule or proposed by learned potentials. It's named as it was built, and its bonds show what it became. Only a few of the added and near atoms have a hole. Most near ones were picked for a bond to an added atom or for the largest change of their potential in our DFT code, so they aren't typical. The Fermi level sets its charge. Its own images are removed by that model too, with the static permittivity and a charge that is fitted to the far atoms' levels. The PAW files are Hf_sv_GW, N, O and Pt_sv_GW. Where mixing didn't settle, a run went on by direct minimisation, and any error from FEXCP is that first try's.", "known_errors": "Against measurements, this study's HSE06 values (r²SCAN's at metals) were off on average by 0.32 eV (28.4%) in 55 shifts of atoms at interfaces or defects (with the right sign in 50 of the 51 of 0.3 eV or more), 0.33 eV (12.1%) in 16 shifts between layers (with the right sign in 16 of the 16 of 0.3 eV or more) and 0.42 eV (42% of a typical shift of 1 eV) in 38 lines counted from another element's or from a metal's Fermi level. Our marks are 25% with nine right signs in ten for each of the first two groups, and 0.5 eV for the third. By those, the first misses. Without GeO₂'s values, whose miss led us to change Ge's PAW file, the first group was 0.29 eV (26.6%) off, and the first misses. 49 more measured values have no calculated one. A measured peak's assignment to a bonding is itself often inferred, and some were measured on another shell, as Ga's and Ge's 3d. Of the shifts in the first two groups, O's 12 were 0.50 eV (32.1%) off. As a test of the frozen core, HSE06's shifts between gas molecules were set against all-electron ΔSCF in PySCF: N 1s was, on average over 5 shifts, 0.07 eV (2%) off; Pt 4f was, in one shift, 0.19 eV (4%) too large; Hf 4f was, on average over 3 shifts, 0.29 eV (21%) too large; O 1s was, on average over 15 shifts, 0.02 eV (1%) off. The oxide's binding energies include this model's interface dipole, and are probably too high: against 18 measurements, such stacks' barriers for electrons in our DFT code's HSE06 were 0.8 eV off on average (25%) with oxidised interfaces and 1.3 eV (42%) with stoichiometric ones, mostly too low. In r²SCAN, in two stacks on Ru, a 4 × 4 mesh of k-points lowered the metal's line by 0.12 to 0.13 eV, which can be most of a metal atom's shift, and six of the oxide's by up to 0.06 eV (6% of a shift of 1 eV). In four stacks, twice the area moved eight of the oxide's lines by −0.07 to +0.12 eV. It raised most those whose hole draws part of an electron into the oxide, as happens where the barrier is low. ", "conventions": "A shift is positive where the binding energy is higher, and counts from a layer's mean line in the clean stack: Pt 4f from that of the electrode and Hf 4f and O 1s from that of the monoclinic HfO₂(010). A mean line is that of the layer's regular inner atoms, with their mean initial state and the mean screening of up to three of them. In the oxide they are those 3 to 5.5 Å from the metal, which screens them more than it would a thick film, and so unevenly that this zero is uncertain by a few tenths of an eV. A shift's initial-state part is that of the core's Kohn–Sham level in the ground state, and its final-state part is the rest, which comes from how the hole is screened. Each binding energy is calculated as a difference from the same line in a gas, and put on an absolute scale by the measured N 1s at 405.56 eV in NH₃ (as given in Huang, J. Chem. Theory Comput., 20, 7990, 2024) and O 1s at 539.9 eV in H₂O (as given in Huang, J. Chem. Theory Comput., 20, 7990, 2024). A shift uses no measured value. Bader charges are our DFT code's, in r²SCAN, without the hole. Atoms keep their numbers in the clean stack. A depth counts from the plane that divides two layers, which an interface's own atoms can lie on either side of. Added atoms follow the last. A change is an atom's binding energy with the defect, less its own in the clean stack. Places in Å count from the defect's centre, with z across the layers.", "mean_lines_of_the_clean_stack": [{"line": "Pt 4f", "layer": "electrode", "inner_atoms": 16, "of_which_a_hole_counts_in_the_mean": 1, "shift_eV": "the zero", "standard_deviation_of_their_initial_state_shifts_in_PBEsol_eV": 0.04}, {"line": "Hf 4f", "layer": "monoclinic HfO₂(010)", "inner_atoms": 11, "of_which_a_hole_counts_in_the_mean": 3, "shift_eV": "the zero", "Hf 4f binding energy from the Fermi level, less that of gaseous HfF₄ from the vacuum, eV": {"r²SCAN": -8.87, "LAK": -8.72, "PBEsol": -8.86}, "standard_deviation_of_their_initial_state_shifts_in_PBEsol_eV": 0.28, "part of the line that is screening by the other layers, in the continuum model, eV": -0.22}, {"line": "O 1s", "layer": "monoclinic HfO₂(010)", "inner_atoms": 32, "of_which_a_hole_counts_in_the_mean": 3, "shift_eV": "the zero", "O 1s binding energy from the Fermi level, eV": {"r²SCAN": 530.21, "LAK": 530.18, "PBEsol": 530.38}, "standard_deviation_of_their_initial_state_shifts_in_PBEsol_eV": 0.23, "part of the line that is screening by the other layers, in the continuum model, eV": -0.31}], "the_same_atoms_in_the_clean_stack": [{"atom": "Pt74", "place": "in the electrode's outer plane at interface 1", "bonds_angstrom": {"Pt78": 2.678, "Pt77": 2.694, "Pt71": 2.71, "Pt73": 2.724, "Pt75": 2.792, "Hf94": 2.824, "Pt70": 2.881, "Pt60": 2.951, "Pt59": 3.001, "Pt56": 3.102}, "bader_charge": -0.32, "Pt 4f shift, eV": {"r²SCAN": 0.04, "LAK": 0.1, "PBEsol": -0.02}, "parts_of_PBEsol's_shift_eV": {"initial_state": -0.35, "final_state": 0.33}}, {"atom": "Hf89", "place": "2.5 Å into the monoclinic HfO₂(010) from the electrode's outer plane at interface 1", "bonds_angstrom": {"O83": 1.962, "O97": 2.032, "O84": 2.064, "O102": 2.11, "Pt77": 2.618, "O111": 2.694}, "bader_charge": 2.54, "Hf 4f shift, eV": {"r²SCAN": -0.74, "LAK": -0.79, "PBEsol": -0.64}, "parts_of_PBEsol's_shift_eV": {"initial_state": -0.18, "final_state": -0.46}, "Hf 4f binding energy from the Fermi level, less that of gaseous HfF₄ from the vacuum, eV": {"r²SCAN": -9.62, "LAK": -9.5, "PBEsol": -9.51}, "its_gain_of_electrons_with_the_hole_in_r²SCAN": 0.11}, {"atom": "O102", "place": "4.1 Å into the monoclinic HfO₂(010) from the electrode's outer plane at interface 1", "bonds_angstrom": {"Hf115": 2.089, "Hf89": 2.11, "Hf118": 2.264, "Hf96": 2.283}, "bader_charge": -1.38, "O 1s shift, eV": {"r²SCAN": 0.14, "LAK": 0.13, "PBEsol": 0.15}, "parts_of_PBEsol's_shift_eV": {"initial_state": 0.08, "final_state": 0.07}, "O 1s binding energy from the Fermi level, eV": {"r²SCAN": 530.35, "LAK": 530.31, "PBEsol": 530.52}, "its_gain_of_electrons_with_the_hole_in_r²SCAN": 0.0}], "with_the_defect": [{"place": "1.2 Å outside the electrode's outer plane at interface 1", "new_bonds_angstrom": {"Pt74–N249": 2.04, "Pt77–N249": 2.11, "Pt78–N249": 2.03, "Hf89–N249": 2.74, "Hf94–N249": 2.36}, "broken_bonds_angstrom": {"Hf89–O111": 3.01}, "atoms_with_a_hole": [{"atom": "N249", "which": "added", "place": "1.2 Å outside the electrode's outer plane at interface 1", "bonds_angstrom": {"Pt78": 2.03, "Pt74": 2.035, "Pt77": 2.111, "Hf94": 2.357, "Hf89": 2.736}, "bader_charge": -1.04, "N 1s binding energy from the Fermi level, eV": {"r²SCAN": 397.36, "LAK": 397.18, "PBEsol": 397.72}}, {"atom": "Pt74", "which": "bonded to the added N", "place": "in the electrode's outer plane at interface 1", "bonds_angstrom": {"N249": 2.035, "Pt71": 2.659, "Pt56": 2.751, "Pt70": 2.756, "Pt73": 2.805, "Pt60": 2.821, "Pt59": 2.821, "Pt75": 2.959}, "bader_charge": 0.09, "Pt 4f shift, eV": {"r²SCAN": 0.6, "LAK": 0.66, "PBEsol": 0.54}, "parts_of_PBEsol's_shift_eV": {"initial_state": 0.33, "final_state": 0.21}, "change_eV": {"r²SCAN": 0.57, "LAK": 0.56, "PBEsol": 0.56}, "parts_of_PBEsol's_change_eV": {"initial_state": 0.67, "final_state": -0.11}}, {"atom": "Hf89", "which": "bonded to the added N", "place": "2.5 Å into the monoclinic HfO₂(010) from the electrode's outer plane at interface 1", "bonds_angstrom": {"O83": 1.968, "O97": 2.021, "O84": 2.061, "O102": 2.083, "Pt77": 2.675, "N249": 2.736}, "bader_charge": 2.59, "Hf 4f shift, eV": {"r²SCAN": -0.43, "LAK": -0.46, "PBEsol": -0.37}, "parts_of_PBEsol's_shift_eV": {"initial_state": 0.07, "final_state": -0.44}, "Hf 4f binding energy from the Fermi level, less that of gaseous HfF₄ from the vacuum, eV": {"r²SCAN": -9.31, "LAK": -9.18, "PBEsol": -9.23}, "its_gain_of_electrons_with_the_hole_in_r²SCAN": 0.16, "change_eV": {"r²SCAN": 0.31, "LAK": 0.33, "PBEsol": 0.27}, "parts_of_PBEsol's_change_eV": {"initial_state": 0.25, "final_state": 0.02}}, {"atom": "O102", "which": "3.8 Å from the defect's centre", "place": "4.1 Å into the monoclinic HfO₂(010) from the electrode's outer plane at interface 1", "bonds_angstrom": {"Hf89": 2.083, "Hf115": 2.105, "Hf118": 2.258, "Hf96": 2.297}, "bader_charge": -1.37, "O 1s shift, eV": {"r²SCAN": 0.19, "LAK": 0.17, "PBEsol": 0.19}, "parts_of_PBEsol's_shift_eV": {"initial_state": 0.14, "final_state": 0.05}, "O 1s binding energy from the Fermi level, eV": {"r²SCAN": 530.4, "LAK": 530.35, "PBEsol": 530.57}, "its_gain_of_electrons_with_the_hole_in_r²SCAN": 0.0, "change_eV": {"r²SCAN": 0.05, "LAK": 0.04, "PBEsol": 0.05}, "parts_of_PBEsol's_change_eV": {"initial_state": 0.07, "final_state": -0.02}}], "near_atoms_angstrom": {"N249": [0.0, 0.0, 0.0], "Pt78": [1.44, 0.81, -1.19], "Pt74": [-1.35, 0.73, -1.34], "Pt77": [-0.08, -1.74, -1.19], "Hf94": [-0.94, 1.35, 1.69], "Hf89": [0.88, -2.27, 1.25], "O98": [1.11, 1.6, 2.3], "O107": [-0.47, -0.17, 3.01], "O84": [2.73, -1.68, 0.56], "O85": [-2.94, -1.13, 0.89], "O86": [-0.26, 3.24, 0.87], "Pt73": [-2.82, -1.66, -1.22], "Pt75": [0.16, 3.27, -1.21], "Pt65": [2.73, -1.69, -1.46], "O82": [-2.74, 2.36, 0.89], "O102": [1.88, -1.46, 2.9], "O97": [-0.61, -3.05, 2.37]}, "PBEsol's initial-state changes of the near atoms' lines, with no hole, eV": {"Pt78 4f": 0.6, "Pt74 4f": 0.67, "Pt77 4f": 0.56, "Hf94 4f": 0.16, "Hf89 4f": 0.25, "O98 1s": -0.04, "O107 1s": 0.0, "O84 1s": 0.04, "O85 1s": -0.01, "O86 1s": -0.04, "Pt73 4f": -0.09, "Pt75 4f": -0.1, "Pt65 4f": -0.05, "O82 1s": -0.05, "O102 1s": 0.07, "O97 1s": 0.03}}], "agreement_of_the_functionals_on_the_changes": {"margin": 0.1, "all methods": {"on_each_atom's_sign": {"agree": 2, "disagree": 0, "too_close_to_tell": 1}, "on_each_pair's_order": {"agree": 3, "disagree": 0}}, "LAK against r²SCAN": {"on_each_atom's_sign": {"agree": 2, "disagree": 0, "too_close_to_tell": 1}, "on_each_pair's_order": {"agree": 3, "disagree": 0}, "mean_difference": 0.0, "mean_absolute_difference_as_percent_of_the_mean_size": 4.3, "mean_absolute_difference_in_changes_between_atoms_as_percent_of_their_mean_size": 5.8}, "PBEsol against r²SCAN": {"on_each_atom's_sign": {"agree": 2, "disagree": 0, "too_close_to_tell": 1}, "on_each_pair's_order": {"agree": 3, "disagree": 0}, "mean_difference": -0.0167, "mean_absolute_difference_as_percent_of_the_mean_size": 5.4, "mean_absolute_difference_in_changes_between_atoms_as_percent_of_their_mean_size": 7.7}}, "median minutes for one hole on 32 CPUs, with each functional starting from the last one's orbitals": {"PBEsol": 23.5, "r²SCAN": 18.1, "LAK": 18.7}, "run_times": ["single points of the ground state in VASP, in PBEsol, then r²SCAN, then LAK, 2 runs (248 to 249 atoms): 3,248 to 4,120 s each on 32 vCPUs (AMD EPYC, Intel Xeon).", "single points with a core hole in VASP, in PBEsol, then r²SCAN, then LAK, 14 runs (248 to 249 atoms): 2,928 to 5,925 s each on 32 vCPUs (AMD EPYC, Intel Xeon)."]}